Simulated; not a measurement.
{"formula": "ZrCoRhSn", "space_group": "F-43m", "property": "Mössbauer parameters", "of": {"nucleus": "119Sn"}, "method": {"name": "r²SCAN", "program": "dft", "known_error": "In our tests its isomer shifts missed 27 measured ones by 0.12 mm/s on average, and its splittings were typically a quarter off, and too large for tin(II)."}, "notes": ["The parameters are for atoms at rest. Velocities are for the γ ray of 23.87 keV.", "The hyperfine field rests on the calculated magnetic order, leaves out its orbital and dipolar parts, and isn't given as a value. At Sb in Pd₂MnSb it was 15% too large (Phys. Rev. C 13, OSTI 7362589).", "The isomer shift is against CaSnO₃ or SnO₂, from the density at the nucleus by a straight line that is fitted to the measured shifts of 27 sites. How well it ranks similar crystals hasn't been tested.", "The values leave out spin–orbit coupling.", "The remaining notes are on the crystal's structure and ground state.", "r²SCAN puts the magnetic metals Cr, Fe and Co too low in energy beside many of their compounds, so one that has been made can seem unstable, most of all where that element is among its competing phases.", "r²SCAN can give a metal moments that are too large, or that the real one lacks, and can choose the wrong order."], "structure": {"cell": {"a": 6.411}, "sites": [["Zr", "4a", 0, 0, 0], ["Co", "4c", 0.25, 0.25, 0.25], ["Rh", "4d", 0.75, 0.75, 0.75], ["Sn", "4b", 0.5, 0.5, 0.5]], "relaxed_in": "r²SCAN", "starting_structure": "a calculated one from the Open Quantum Materials Database"}, "values": {"sites": {"Sn": {"isomer_shift_mm_per_s": 1.24, "quadrupole_splitting_mm_per_s": 0, "contact_hyperfine_field_T": null}}}, "ground_state": {"method": "r²SCAN", "program": "dft", "energy_above_hull_meV_per_atom": 6, "magnetic_order": "ferromagnetic"}, "notes_on_the_results": {"notes": ["At Sn the calculation gives a contact hyperfine field of +24.0 T, counted as positive along the crystal's net spin moment.", "By Löwdin's projections, Sn's valence shell holds 1.30 s and 3.17 p electrons. These counts move charge from anions to cations, so they compare only between sites with like neighbours, and to about 0.03 electron. In a few test crystals an s electron was worth about +3.6 mm/s of shift, and a p electron −0.4."]}, "run_times": {"this_property": ["r²SCAN single point with electric field gradients (4 atoms, 25×25×25 k-mesh, spin-polarised): 52 s on 16 vCPUs (AMD EPYC).", "r²SCAN single point with electric field gradients (4 atoms, 18×18×18 k-mesh, spin-polarised): 86 s on 4 vCPUs (AMD EPYC).", "r²SCAN single point (4 atoms, 16×16×16 k-mesh, spin-polarised): 75 s on 4 vCPUs (AMD EPYC).", "Together these used 25 vCPU-minutes."]}}